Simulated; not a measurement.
{"formula": "WPd2", "space_group": "Immm", "property": "electric field gradients and quadrupole couplings", "method": {"name": "r²SCAN", "program": "our DFT code", "known_error": "In our tests on 74 crystals, 83 quadrupole couplings of various elements lay typically 10% from the measured ones, and within 25% four times in five, though small ones can be far off."}, "notes": ["The gradients are for atoms at rest. Vzz is the tensor's principal value of largest size. A coupling is the size of eQVzz/h, for the isotope's tabulated quadrupole moment Q (Stone, IAEA, INDC(NDS)-0833, 2021).", "Spin–orbit coupling is left out, which can move the gradients at and beside W. In our tests it moved some heavy elements' by next to nothing, and Bi's in Bi₂Se₃ by over half.", "The gradient at Pd is what is left of large parts that cancel. In our repeats of gradients over 0.3 × 10²¹ V/m² that passed our other checks, our DFT code's and VASP's sizes differed by over a quarter at 3 of 36 sites of Pd and 12 of 55 of Pt.", "We haven't compared a gradient at W with measurement, so the known error doesn't cover it."], "caution": "Some of these results are doubtful; see the notes after them.", "values": {"sites": {"W": {"Vzz_1e21_V_per_m2": -5.52, "asymmetry": 0.61}, "Pd": {"Vzz_1e21_V_per_m2": -3.74, "asymmetry": 0.35, "Vzz_axis": "along a (towards a neighbouring Pd)", "isotope": "105Pd", "quadrupole_coupling_size_MHz": 59.7, "highest_NQR_line_MHz": 17.5}}}, "structure": {"cell": {"a": 2.754, "b": 3.937, "c": 8.206}, "sites": [["W", "2a", 0, 0, 0], ["Pd", "4i", 0, 0, 0.3349]], "relaxed_in": "r²SCAN", "starting_structure": "a calculated one, made by putting other elements into a structure from the Materials Project or the Crystallography Open Database and relaxing it with the learned potential PET-OMat"}, "ground_state": {"method": "r²SCAN", "program": "our DFT code", "energy_above_hull_meV_per_atom": 43, "magnetic_order": "none"}, "notes_on_the_results": {"notes": ["By Löwdin's projections, Pd's d orbitals hold 9.17 electrons, and dxy + dx²−y² − (dxz + dyz)/2 − dz² is −0.11, with z along the axis of Vzz. These counts move charge from anions to cations, so they compare only between sites with like neighbours, and to about 0.03 electron. A positive imbalance makes Vzz more positive, but uneven p orbitals, which aren't counted, often outweigh it.", "At W, a coarser mesh of k-points may change the gradient by up to a quarter, or by 0.04 × 10²¹ V/m² where it is small."]}, "run_times": {"this_property": ["Our DFT code, r²SCAN single point with electric field gradients (3 atoms, 21,952 k-points): 15 s on 16 vCPUs (AMD EPYC).", "Our DFT code, r²SCAN single point with electric field gradients (3 atoms, 9,000 k-points): 24 s on 4 vCPUs (AMD EPYC).", "Our DFT code, r²SCAN single point (3 atoms, 4,608 k-points): 18 s on 4 vCPUs (AMD EPYC).", "Together these used 6.8 vCPU-minutes."]}}